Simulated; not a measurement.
{"series": "Defects on a site of Si in fluorite-type NiSi2", "what_changes": "the guest", "about": "These values are gathered from the members' own records, and the series may have further members that aren't given here. A pair of members is compared in the methods that have both. The methods disagree on it if two put it in opposite orders, each by more than any stated margin, and it's otherwise too close to tell if one is within that margin. Signs are counted likewise. A percentage is null where the mean size is within the margin. Agreement between methods doesn't show that they're right.", "quantities": [{"quantity": "the relaxation volume, in Å³", "methods_and_checks": ["Plane-wave PAW DFT, from supercells' stresses, with each method on its own lattice. On about 4×4×4 k-points the main method (PBEsol, or RPBE in Fe, Co and Ni) missed 63 measured volumes of solutes and vacancies in elemental metals by just over 25% of their mean size on average, with every clear sign right, which narrowly fails a mark that was set beforehand. It was worst in iron and for both vacancies that were checked, whose contractions came out about twice the measured ones. No compound was checked. The series' departures from straight lines depend on the k-mesh, and are unsure."], "members": [{"member": "Al on a site of Si", "PBEsol": 0.4, "r²SCAN": 0.3, "RPBE": 0.4}, {"member": "As on a site of Si", "PBEsol": 5.1, "r²SCAN": 5.8, "RPBE": 5.9}, {"member": "B on a site of Si", "PBEsol": -8.3, "r²SCAN": -8.3, "RPBE": -8.9}, {"member": "C on a site of Si", "PBEsol": -7.9, "r²SCAN": -7.5, "RPBE": -8.1}, {"member": "Ga on a site of Si", "PBEsol": 1.1, "r²SCAN": 0.9, "RPBE": 1.7}, {"member": "Ge on a site of Si", "PBEsol": 3.3, "r²SCAN": 3.5, "RPBE": 4.0}, {"member": "In on a site of Si", "PBEsol": 8.4, "r²SCAN": 8.8, "RPBE": 9.7}, {"member": "N on a site of Si", "PBEsol": -8.0, "r²SCAN": -7.4, "RPBE": -8.1}, {"member": "Ni on a site of Si", "PBEsol": -7.5, "r²SCAN": -7.5, "RPBE": -7.1}, {"member": "P on a site of Si", "PBEsol": 1.1, "r²SCAN": 1.8, "RPBE": 1.4}, {"member": "S on a site of Si", "PBEsol": 2.7, "r²SCAN": 4.2, "RPBE": 3.6}, {"member": "Sb on a site of Si", "PBEsol": 13.4, "r²SCAN": 14.2, "RPBE": 14.8}, {"member": "Sn on a site of Si", "PBEsol": 10.8, "r²SCAN": 11.3, "RPBE": 12.1}, {"member": "a vacancy of Si", "PBEsol": -8.4, "r²SCAN": -8.7, "RPBE": -8.2}], "agreement": {"margin": 0.7, "all methods": {"on_each_member's_sign": {"agree": 13, "disagree": 0, "too_close_to_tell": 1}, "on_each_pair's_order": {"agree": 79, "disagree": 0, "too_close_to_tell": 12}}, "r²SCAN against PBEsol": {"on_each_member's_sign": {"agree": 13, "disagree": 0, "too_close_to_tell": 1}, "on_each_pair's_order": {"agree": 79, "disagree": 0, "too_close_to_tell": 12}, "mean_difference": 0.371, "mean_absolute_difference_as_percent_of_the_mean_size": 7.4, "mean_absolute_difference_in_changes_between_members_as_percent_of_their_mean_size": 6.4}, "RPBE against PBEsol": {"on_each_member's_sign": {"agree": 13, "disagree": 0, "too_close_to_tell": 1}, "on_each_pair's_order": {"agree": 79, "disagree": 0, "too_close_to_tell": 12}, "mean_difference": 0.5, "mean_absolute_difference_as_percent_of_the_mean_size": 10.2, "mean_absolute_difference_in_changes_between_members_as_percent_of_their_mean_size": 8.3}}}]}